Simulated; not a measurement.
{"material": "Hf₃Ge₂ on AlP(001)", "family": "metallic compounds on III–V and II–VI semiconductors", "design": {"semiconductor": "AlP", "face": "(001)", "contact": "Hf3Ge2"}, "name": "Hf₃Ge₂ on AlP(001)", "semiconductor": "AlP", "semiconductor_face": "(001)", "contact": "Hf3Ge2", "contact_structure": "U₃Si₂ type", "contact_space_group": "P4/mbm", "spin": "none, so any magnetic order is left out", "terminating_element": null, "segregated_element": null, "method": "Periodic cells of alternating semiconductor and contact, each with two interfaces and its own orientation of the contact, which takes the strain. The learned potential PET-MAD chose each cell's endings and arrangement. Our DFT code then relaxed all but the semiconductor's middle in r²SCAN (PAW, 480 eV). A barrier joins r²SCAN's Fermi level to the bulk's HSE06 band edges through the electrostatic potential in that middle, with spin–orbit coupling in the valence edge. It and the interface energy are means of the cell's two interfaces. The interface energy is against the bulk semiconductor and the strained contact, whose strain energy is the learned potential's, at the chemical potentials given, which are in the middle of any range that is left free, and against the pure element for any added atoms. That with no reservoir has each cell at the potentials that favour it least, of those that the two crystals allow. A relaxation has settled once its forces are under 0.12 eV/Å and the next step promises under 0.03 eV, or once they are under 0.35 eV/Å and two steps have gained under 0.03 eV.", "check_against_measurements": {"summary": "This method failed its comparison with measurements on such contacts. Against 47 published barriers of cleanly laid contacts on III–V crystals, nearly all pure metals and two on an antimony-covered face, it was 0.30 eV off (root mean square), and 0.19 eV too low on average. The difference between two contacts on one crystal was 0.22 eV off, which is worse than the 0.17 eV of predicting none, though the difference between two semiconductors under one metal did beat that. These compounds, the ordered alloys and interface energies are unchecked. So these values are this method's, and aren't known to be a real contact's.", "properties": {}}, "notes": ["with one cell, the barrier is that of the arrangement found, and another search could give a different one", "every interface is clean and at 0 K; the search lets the outer 3 to 4 Å of each crystal mix, which for a reactive metal can take up most or all of the contact, as that may be only 11 Å thick", "the search is short and can miss the lowest arrangement, and the barriers have no image lowering or band bending", "the k-mesh is shifted to leave out the zone's centre, so states at a band's very edge aren't sampled; a negative barrier means that the Fermi level lies in the band, and its size is rough", "VASP supplied the band edges' small steps from the k-mesh to the true extrema, and the spin–orbit shift"], "caution": "Some of these results are doubtful; see the notes after them.", "electron_barrier_eV": 0.5, "hole_barrier_eV": 1.76, "hse06_band_gap_eV": 2.26, "interface_energy_J_per_m2": 0.6, "interface_energy_with_no_reservoir_J_per_m2": 1.51, "values_are": "means over the cells", "cells_without_a_result": 0, "barrier_standard_error_eV": 0.14, "barrier_standard_error_is": "from the 0.14 eV by which such a contact's cells usually scatter", "chemical_potentials_against_the_elements_eV": {"Al": -0.75, "P": -0.75, "Hf": -0.63, "Ge": -0.95}, "cells": [{"contact_face": "(210)", "contact_strains_percent": [4.5, -2.7], "area_angstrom2": 119.8, "formula": "Al64Ge32Hf59P73", "electron_barrier_eV": 0.5, "hole_barrier_eV": 1.76, "interface_energy_J_per_m2": 0.6, "rough_electron_barriers_at_the_semiconductors_upper_and_lower_faces_from_the_field_in_its_middle_eV": [0.41, 0.6], "k_mesh": [4, 2, 1], "largest_force_eV_per_angstrom": 0.087, "relaxation_settled": true, "thickest_mixed_layer_angstrom": 0.6, "contact_atoms": 91, "contact_atoms_over_3.6_angstrom_from_the_semiconductors": 57, "structure_from_the_learned_potential": {"lattice_angstrom": [[7.738, 0.0, 0.0], [0.0, 15.477, 0.0], [-1.933, 0.426, 38.084]], "species": ["Hf", "Hf", "Ge", "Ge", "Ge", "Ge", "Hf", "Hf", "Ge", "Ge", "Ge", "Ge", "Hf", "Hf", "Hf", "Hf", "Hf", "Hf", "Hf", "Hf", "Hf", "Hf", "P", "P", "P", "P", "Hf", "P", "P", "P", "P", "Al", "Al", "Al", "Al", "Al", "Al", "Al", "Al", "P", "P", "P", "P", "P", "P", "P", "P", "Al", "Al", "Al", "Al", "Al", "Al", "Al", "Al", "P", "P", "P", "P", "P", "P", "P", "P", "Al", "Al", "Al", "Al", "Al", "Al", "Al", "Al", "P", "P", "P", "P", "P", "P", "P", "P", "Al", "Al", "Al", "Al", "Al", "Al", "Al", "Al", "P", "P", "P", "P", "P", "P", "P", "P", "Al", "Al", "Al", "Al", "Al", "Al", "Al", "Al", "P", "P", "P", "P", "P", "P", "P", "P", "Al", "Al", "Al", "Al", "Al", "Al", "Al", "Al", "P", "P", "P", "P", "P", "P", "P", "P", "Al", "Al", "Al", "Al", "Al", "Al", "Al", "Al", "P", "P", "P", "P", "P", "P", "P", "P", "Al", "Al", "Al", "Al", "Al", "Al", "Al", "Al", "P", "P", "P", "P", "P", "P", "P", "P", "Hf", "Hf", "Hf", "Hf", "Hf", "Hf", "Hf", "Hf", "P", "Hf", "Hf", "Ge", "Ge", "Ge", "Ge", "Hf", "Hf", "Ge", "Ge", "Ge", "Ge", "Hf", "Hf", "Hf", "Hf", "Hf", "Hf", "Hf", "Hf", "Hf", "Hf", "Ge", "Ge", "Ge", "Ge", "Hf", "Hf", "Ge", "Ge", "Ge", "Ge", "Hf", "Hf", "Hf", "Hf", "Hf", "Hf", "Hf", "Hf", "Hf", "Hf", "Ge", "Ge", "Ge", "Ge", "Hf", "Hf", "Ge", "Ge", "Ge", "Ge", "Hf", "Hf", "Hf", "Hf", "Hf", "Hf", "Hf", "Hf"], "cartesian_positions_angstrom": [[0.006, 10.224, -14.825], [3.872, 10.224, -14.825], [5.807, 12.056, -14.192], [1.94, 12.065, -14.188], [1.938, 8.252, -14.093], [5.813, 8.259, -14.088], [5.817, 5.56, -13.796], [1.931, 5.541, -13.79], [1.927, 2.871, -13.275], [5.806, 14.474, -13.264], [5.828, 2.89, -13.263], [1.944, 14.533, -13.212], [3.912, 0.923, -12.835], [7.704, 0.912, -12.829], [3.872, 7.61, -12.267], [0.014, 7.595, -12.257], [0.013, 12.656, -12.241], [3.865, 12.653, -12.235], [1.938, 10.185, -12.174], [5.814, 10.184, -12.171], [3.892, 4.193, -11.75], [7.734, 4.273, -11.657], [1.996, 6.011, -11.185], [5.763, 6.032, -11.183], [0.001, 9.727, -10.464], [3.874, 9.759, -10.465], [1.94, 15.3, -10.578], [0.1, 1.948, -10.366], [3.777, 1.928, -10.363], [0.065, 13.673, -9.941], [3.796, 13.663, -9.933], [5.811, 1.897, -9.024], [1.935, 9.663, -8.984], [5.813, 9.72, -8.964], [1.301, 5.755, -8.886], [6.411, 5.748, -8.872], [1.935, 2.083, -8.824], [5.802, 13.627, -8.742], [1.927, 13.366, -8.534], [1.923, 7.712, -7.647], [5.817, 7.737, -7.649], [5.789, 3.841, -7.607], [1.937, 0.041, -7.505], [5.803, 11.599, -7.523], [1.952, 3.953, -7.479], [5.805, 0.093, -7.47], [1.932, 11.411, -7.388], [3.906, 11.586, -6.108], [3.878, 0.022, -6.134], [3.911, 3.88, -6.154], [3.872, 7.721, -6.221], [-0.04, 11.584, -6.106], [-0.006, 0.024, -6.134], [-0.036, 3.861, -6.16], [0.0, 7.754, -6.196], [3.869, 13.542, -4.788], [3.869, 1.935, -4.788], [3.869, 5.804, -4.788], [3.869, 9.673, -4.788], [0.0, 13.542, -4.788], [0.0, 1.935, -4.788], [0.0, 5.804, -4.788], [0.0, 9.673, -4.788], [5.804, 9.673, -3.42], [5.804, 13.542, -3.42], [5.804, 1.935, -3.42], [5.804, 5.804, -3.42], [1.935, 9.673, -3.42], [1.935, 13.542, -3.42], [1.935, 1.935, -3.42], [1.935, 5.804, -3.42], [5.804, 11.608, -2.052], [5.804, 0.0, -2.052], [5.804, 3.869, -2.052], [5.804, 7.738, -2.052], [1.935, 11.608, -2.052], [1.935, 0.0, -2.052], [1.935, 3.869, -2.052], [1.935, 7.738, -2.052], [0.0, 7.738, -0.684], [0.0, 11.608, -0.684], [0.0, 0.0, -0.684], [0.0, 3.869, -0.684], [3.869, 7.738, -0.684], [3.869, 11.608, -0.684], [3.869, 0.0, -0.684], [3.869, 3.869, -0.684], [0.0, 9.673, 0.684], [0.0, 13.542, 0.684], [0.0, 1.935, 0.684], [0.0, 5.804, 0.684], [3.869, 9.673, 0.684], [3.869, 13.542, 0.684], [3.869, 1.935, 0.684], [3.869, 5.804, 0.684], [1.935, 5.804, 2.052], [1.935, 9.673, 2.052], [1.935, 13.542, 2.052], [1.935, 1.935, 2.052], [5.804, 5.804, 2.052], [5.804, 9.673, 2.052], [5.804, 13.542, 2.052], [5.804, 1.935, 2.052], [1.935, 7.738, 3.42], [1.935, 11.608, 3.42], [1.935, 0.0, 3.42], [1.935, 3.869, 3.42], [5.804, 7.738, 3.42], [5.804, 11.608, 3.42], [5.804, 0.0, 3.42], [5.804, 3.869, 3.42], [3.869, 3.869, 4.788], [3.869, 7.738, 4.788], [3.869, 11.608, 4.788], [3.869, 0.0, 4.788], [7.738, 3.869, 4.788], [7.738, 7.738, 4.788], [7.738, 11.608, 4.788], [7.738, 0.0, 4.788], [3.863, 5.807, 6.134], [3.859, 9.696, 6.132], [3.858, 13.532, 6.211], [3.862, 1.91, 6.202], [7.745, 5.807, 6.134], [7.746, 9.695, 6.132], [7.747, 13.532, 6.211], [7.745, 1.91, 6.202], [5.803, 9.727, 7.435], [5.804, 5.798, 7.45], [1.934, 9.712, 7.473], [1.935, 5.793, 7.478], [5.802, 13.554, 7.575], [5.804, 1.869, 7.572], [1.935, 1.875, 7.604], [1.933, 13.548, 7.619], [5.804, 7.798, 8.726], [1.935, 7.78, 8.779], [5.807, 3.888, 8.822], [1.938, 3.895, 8.882], [5.801, 11.566, 8.942], [1.931, 11.542, 9.007], [5.802, 15.419, 9.04], [1.932, 15.428, 9.088], [3.89, 7.824, 10.065], [7.718, 7.826, 10.065], [3.894, 3.934, 10.178], [7.722, 3.935, 10.179], [7.702, 11.516, 10.35], [3.9, 11.514, 10.35], [3.893, 15.349, 10.485], [7.711, 15.349, 10.484], [3.901, 6.029, 11.463], [7.718, 6.03, 11.464], [3.89, 2.034, 11.627], [7.719, 2.035, 11.628], [7.703, 9.419, 11.837], [3.901, 9.415, 11.839], [7.726, 13.281, 11.967], [3.882, 13.28, 11.967], [1.935, 10.94, 12.768], [5.803, 10.982, 12.78], [5.81, 7.303, 12.951], [7.298, 4.278, 13.22], [4.308, 4.278, 13.222], [1.939, 6.849, 13.197], [1.937, 1.819, 13.366], [5.806, 1.647, 13.38], [1.934, 4.321, 13.384], [1.935, 13.812, 13.892], [5.804, 13.834, 13.912], [0.024, 0.105, 14.565], [3.85, 0.105, 14.566], [0.005, 11.859, 14.57], [3.864, 11.858, 14.57], [0.029, 9.15, 14.651], [3.845, 9.149, 14.653], [7.628, 6.438, 15.041], [3.988, 6.439, 15.043], [3.921, 2.522, 15.379], [7.696, 2.522, 15.378], [1.941, 4.409, 15.954], [5.809, 4.417, 15.957], [5.807, 11.166, 16.382], [1.938, 11.168, 16.385], [3.858, 13.726, 16.516], [0.018, 13.726, 16.516], [5.808, 0.779, 16.608], [1.939, 0.834, 16.572], [5.808, 7.619, 16.855], [1.938, 7.564, 16.796], [3.856, 9.398, 17.499], [0.022, 9.398, 17.498], [3.878, 5.626, 17.634], [0.001, 5.626, 17.634], [3.88, 2.913, 18.063], [-0.001, 2.913, 18.06], [3.862, 0.202, 18.435], [0.018, 0.202, 18.436], [3.878, 11.812, 18.437], [0.005, 11.812, 18.438], [5.81, 13.661, 19.101], [1.941, 13.656, 19.106], [5.809, 5.002, 19.532], [1.941, 5.001, 19.532], [3.869, 7.543, 19.543], [0.012, 7.544, 19.543], [5.81, 10.057, 19.594], [1.941, 10.061, 19.598], [5.808, 1.406, 20.177], [1.941, 1.408, 20.18], [3.874, 3.247, 20.795], [0.008, 3.248, 20.787], [3.875, 14.875, 20.877], [0.006, 14.876, 20.878], [3.877, 12.164, 21.169], [0.004, 12.165, 21.172], [3.877, 9.466, 21.48], [0.006, 9.466, 21.48], [3.875, 5.666, 21.572], [0.011, 5.669, 21.57], [5.811, 7.491, 22.198], [1.944, 7.495, 22.193], [5.808, 14.268, 22.737], [1.942, 14.267, 22.736], [3.88, 1.368, 22.802], [0.005, 1.371, 22.786], [5.822, 3.921, 22.836], [1.932, 3.922, 22.85]]}, "structure_relaxed_in_r2scan": {"lattice_angstrom": [[7.738, 0.0, 0.0], [0.0, 15.477, 0.0], [-1.933, 0.338, 38.118]], "species": ["Hf", "Hf", "Ge", "Ge", "Ge", "Ge", "Hf", "Hf", "Ge", "Ge", "Ge", "Ge", "Hf", "Hf", "Hf", "Hf", "Hf", "Hf", "Hf", "Hf", "Hf", "Hf", "P", "P", "P", "P", "Hf", "P", "P", "P", "P", "Al", "Al", "Al", "Al", "Al", "Al", "Al", "Al", "P", "P", "P", "P", "P", "P", "P", "P", "Al", "Al", "Al", "Al", "Al", "Al", "Al", "Al", "P", "P", "P", "P", "P", "P", "P", "P", "Al", "Al", "Al", "Al", "Al", "Al", "Al", "Al", "P", "P", "P", "P", "P", "P", "P", "P", "Al", "Al", "Al", "Al", "Al", "Al", "Al", "Al", "P", "P", "P", "P", "P", "P", "P", "P", "Al", "Al", "Al", "Al", "Al", "Al", "Al", "Al", "P", "P", "P", "P", "P", "P", "P", "P", "Al", "Al", "Al", "Al", "Al", "Al", "Al", "Al", "P", "P", "P", "P", "P", "P", "P", "P", "Al", "Al", "Al", "Al", "Al", "Al", "Al", "Al", "P", "P", "P", "P", "P", "P", "P", "P", "Al", "Al", "Al", "Al", "Al", "Al", "Al", "Al", "P", "P", "P", "P", "P", "P", "P", "P", "Hf", "Hf", "Hf", "Hf", "Hf", "Hf", "Hf", "Hf", "P", "Hf", "Hf", "Ge", "Ge", "Ge", "Ge", "Hf", "Hf", "Ge", "Ge", "Ge", "Ge", "Hf", "Hf", "Hf", "Hf", "Hf", "Hf", "Hf", "Hf", "Hf", "Hf", "Ge", "Ge", "Ge", "Ge", "Hf", "Hf", "Ge", "Ge", "Ge", "Ge", "Hf", "Hf", "Hf", "Hf", "Hf", "Hf", "Hf", "Hf", "Hf", "Hf", "Ge", "Ge", "Ge", "Ge", "Hf", "Hf", "Ge", "Ge", "Ge", "Ge", "Hf", "Hf", "Hf", "Hf", "Hf", "Hf", "Hf", "Hf"], "cartesian_positions_angstrom": [[0.004, 10.276, -14.79], [3.866, 10.28, -14.788], [5.805, 12.105, -14.21], [1.934, 12.121, -14.188], [1.942, 8.321, -14.085], [5.796, 8.325, -14.082], [5.786, 5.634, -13.822], [1.956, 5.626, -13.828], [1.931, 2.934, -13.331], [5.801, 14.54, -13.253], [5.814, 2.952, -13.296], [1.941, 14.581, -13.221], [3.876, 0.981, -12.841], [7.737, 0.984, -12.835], [3.866, 7.644, -12.239], [0.005, 7.602, -12.289], [0.002, 12.765, -12.25], [3.866, 12.724, -12.234], [1.897, 10.231, -12.153], [5.836, 10.243, -12.156], [3.875, 4.183, -11.723], [7.74, 4.266, -11.649], [1.99, 6.013, -11.203], [5.75, 6.014, -11.195], [-0.007, 9.623, -10.453], [3.871, 9.79, -10.478], [1.935, 15.294, -10.575], [0.081, 1.944, -10.349], [3.791, 1.932, -10.343], [0.066, 13.653, -9.917], [3.813, 13.678, -9.922], [5.81, 1.884, -9.0], [1.935, 9.643, -9.009], [5.8, 9.695, -8.988], [1.314, 5.757, -8.907], [6.392, 5.736, -8.893], [1.932, 2.102, -8.834], [5.806, 13.598, -8.736], [1.943, 13.361, -8.542], [1.923, 7.703, -7.641], [5.812, 7.718, -7.644], [5.791, 3.834, -7.597], [1.935, 0.048, -7.519], [5.804, 11.569, -7.529], [1.948, 3.96, -7.482], [5.807, 0.078, -7.46], [1.936, 11.393, -7.4], [3.907, 11.583, -6.128], [3.869, 0.021, -6.148], [3.907, 3.879, -6.164], [3.872, 7.717, -6.228], [-0.037, 11.584, -6.128], [0.003, 0.02, -6.147], [-0.034, 3.856, -6.167], [-0.005, 7.76, -6.208], [3.869, 13.542, -4.788], [3.869, 1.935, -4.788], [3.869, 5.804, -4.788], [3.869, 9.673, -4.788], [0.0, 13.542, -4.788], [0.0, 1.935, -4.788], [0.0, 5.804, -4.788], [0.0, 9.673, -4.788], [5.804, 9.673, -3.42], [5.804, 13.542, -3.42], [5.804, 1.935, -3.42], [5.804, 5.804, -3.42], [1.935, 9.673, -3.42], [1.935, 13.542, -3.42], [1.935, 1.935, -3.42], [1.935, 5.804, -3.42], [5.804, 11.608, -2.052], [5.804, 0.0, -2.052], [5.804, 3.869, -2.052], [5.804, 7.738, -2.052], [1.935, 11.608, -2.052], [1.935, 0.0, -2.052], [1.935, 3.869, -2.052], [1.935, 7.738, -2.052], [0.0, 7.738, -0.684], [0.0, 11.608, -0.684], [0.0, 0.0, -0.684], [0.0, 3.869, -0.684], [3.869, 7.738, -0.684], [3.869, 11.608, -0.684], [3.869, 0.0, -0.684], [3.869, 3.869, -0.684], [0.0, 9.673, 0.684], [0.0, 13.542, 0.684], [0.0, 1.935, 0.684], [0.0, 5.804, 0.684], [3.869, 9.673, 0.684], [3.869, 13.542, 0.684], [3.869, 1.935, 0.684], [3.869, 5.804, 0.684], [1.935, 5.804, 2.052], [1.935, 9.673, 2.052], [1.935, 13.542, 2.052], [1.935, 1.935, 2.052], [5.804, 5.804, 2.052], [5.804, 9.673, 2.052], [5.804, 13.542, 2.052], [5.804, 1.935, 2.052], [1.935, 7.738, 3.42], [1.935, 11.608, 3.42], [1.935, 0.0, 3.42], [1.935, 3.869, 3.42], [5.804, 7.738, 3.42], [5.804, 11.608, 3.42], [5.804, 0.0, 3.42], [5.804, 3.869, 3.42], [3.869, 3.869, 4.788], [3.869, 7.738, 4.788], [3.869, 11.608, 4.788], [3.869, 0.0, 4.788], [7.738, 3.869, 4.788], [7.738, 7.738, 4.788], [7.738, 11.608, 4.788], [7.738, 0.0, 4.788], [3.865, 5.806, 6.132], [3.862, 9.699, 6.131], [3.863, 13.531, 6.199], [3.862, 1.92, 6.185], [7.745, 5.806, 6.132], [7.748, 9.699, 6.131], [7.747, 13.531, 6.199], [7.748, 1.92, 6.185], [5.805, 9.743, 7.455], [5.805, 5.805, 7.468], [1.936, 9.73, 7.49], [1.936, 5.808, 7.492], [5.805, 13.544, 7.58], [5.805, 1.89, 7.56], [1.936, 1.894, 7.596], [1.936, 13.557, 7.612], [5.805, 7.808, 8.725], [1.937, 7.796, 8.783], [5.806, 3.889, 8.837], [1.937, 3.903, 8.881], [5.805, 11.57, 8.979], [1.936, 11.569, 9.01], [5.806, 15.438, 8.984], [1.937, 15.448, 9.042], [3.897, 7.824, 10.081], [7.715, 7.822, 10.079], [3.891, 3.937, 10.202], [7.722, 3.935, 10.202], [7.728, 11.59, 10.384], [3.883, 11.588, 10.386], [3.905, 15.371, 10.428], [7.707, 15.371, 10.428], [3.909, 6.025, 11.459], [7.704, 6.024, 11.457], [3.903, 2.01, 11.604], [7.71, 2.009, 11.604], [7.703, 9.332, 11.91], [3.91, 9.344, 11.905], [7.716, 13.394, 11.928], [3.899, 13.395, 11.927], [1.934, 10.842, 12.764], [5.811, 10.943, 12.752], [5.807, 7.261, 13.027], [7.302, 4.287, 13.241], [4.31, 4.286, 13.242], [1.935, 6.863, 13.224], [1.938, 1.844, 13.311], [5.807, 1.676, 13.391], [1.936, 4.328, 13.395], [1.938, 13.765, 13.862], [5.809, 13.804, 13.907], [0.034, 0.1, 14.541], [3.843, 0.1, 14.538], [0.008, 11.858, 14.546], [3.868, 11.858, 14.545], [0.066, 9.136, 14.676], [3.81, 9.137, 14.673], [7.631, 6.438, 15.083], [3.981, 6.44, 15.082], [3.946, 2.497, 15.391], [7.667, 2.498, 15.39], [1.938, 4.36, 15.943], [5.806, 4.426, 15.947], [5.808, 11.16, 16.388], [1.938, 11.148, 16.376], [3.828, 13.723, 16.5], [0.047, 13.722, 16.505], [5.808, 0.772, 16.615], [1.938, 0.852, 16.579], [5.807, 7.599, 16.895], [1.937, 7.521, 16.814], [3.851, 9.386, 17.529], [0.024, 9.387, 17.527], [3.864, 5.596, 17.649], [0.011, 5.595, 17.649], [3.896, 2.89, 18.08], [-0.02, 2.891, 18.078], [3.858, 0.177, 18.448], [0.019, 0.18, 18.451], [3.876, 11.801, 18.441], [0.001, 11.8, 18.443], [5.808, 13.653, 19.128], [1.938, 13.651, 19.13], [5.807, 4.98, 19.539], [1.939, 4.962, 19.546], [3.86, 7.529, 19.565], [0.015, 7.526, 19.564], [5.806, 10.048, 19.615], [1.938, 10.045, 19.633], [5.808, 1.374, 20.189], [1.938, 1.379, 20.199], [3.879, 3.223, 20.816], [-0.001, 3.225, 20.814], [3.875, 14.853, 20.902], [0.002, 14.848, 20.897], [3.875, 12.142, 21.183], [0.002, 12.139, 21.192], [3.878, 9.448, 21.52], [-0.002, 9.448, 21.518], [3.867, 5.644, 21.58], [0.008, 5.642, 21.574], [5.809, 7.469, 22.236], [1.936, 7.481, 22.23], [5.8, 14.232, 22.776], [1.945, 14.234, 22.773], [3.879, 1.338, 22.818], [-0.002, 1.327, 22.806], [5.806, 3.919, 22.856], [1.942, 3.902, 22.85]]}}], "notes_on_the_results": {"notes": ["in cell 1 the two interfaces together are rich in the semiconductor's anions, as the search could choose among a face's endings and add atoms; a real contact with fewer to draw on could have another barrier", "the search could add or remove atoms at the chemical potentials given, as if from a reservoir, and the interface energy includes what that gained; had the two crystals been their only source, with pure elements left over, the same cells would give 1.51 J/m², or less if those elements reacted in turn"]}, "run_times": ["structure search with the learned potential PET-MAD, 3 runs (220 to 228 atoms): 585 to 1,624 s each on 16 vCPUs (AMD EPYC, Intel Xeon).", "r²SCAN relaxation in our DFT code (228 atoms): 655 s on 16 vCPUs (Intel Xeon).", "r²SCAN single point in our DFT code (228 atoms): 881 s on 60 vCPUs (Intel Xeon)."]}